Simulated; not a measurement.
{"formula": "MgTiCoIr", "space_group": "F-43m", "property": "orbital make-up of the electronic states", "method": {"name": "r²SCAN, with Löwdin's projections of the states", "program": "our DFT code", "known_error": "In our tests on 61 crystals, our DFT code and VASP agreed within 0.05 eV on a centre and 1 point on a share nine times in ten, but another choice of orbitals often changes a share by 10 to 60% of itself, and typically moves a centre by 0.1 eV, or by 0.3 for an early metal's d and 0.7 for a metal's p."}, "notes": ["Our DFT code projects the states on free atoms' orbitals, made orthogonal by Löwdin's method, and our own script averages over energy, so counts and shares are approximate.", "A shell's centre is the mean energy of the middle 80% of its filled states, over all its element's atoms, and its marks are the means around their 10% and 90% points. Its count includes its share of the bonds, so a formally empty shell has one too.", "Energies are from the Fermi level, and states are counted down to −12 eV, or −17 for Ti 3d. A shell may have gaps between its marks, so its centre is a mean and needn't be a level. Weight in a distant band can pull a mark far out, and the centre too.", "Densities of states are of both spins, and are converged to about 5%, except beside narrow peaks and in dips. Those at the Fermi level are averaged over about 0.1 eV, so beside a steep edge they take in its tail.", "The rest of the states lies in shells that aren't named, such as most elements' outer s, or in no orbital, as between the atoms. Most metals' empty p shells aren't projected on, so their neighbours' counts and shares take in part of that weight.", "These states are calculated without spin–orbit coupling, which would split Ir 5d.", "The remaining notes are on the crystal's structure and ground state.", "r²SCAN puts the magnetic metals Cr, Fe and Co too low in energy beside many of their compounds, so one that has been made can seem unstable, most of all where that element is among its competing phases.", "r²SCAN can give a metal moments that are too large, or that the real one lacks, and can choose the wrong order."], "caution": "The crystal's structure or ground state is in some doubt; see the notes after the results.", "structure": {"cell": {"a": 6.07}, "sites": [["Mg", "4a", 0, 0, 0], ["Ti", "4b", 0.5, 0.5, 0.5], ["Co", "4c", 0.25, 0.25, 0.25], ["Ir", "4d", 0.75, 0.75, 0.75]], "relaxed_in": "r²SCAN", "starting_structure": "a calculated one from the Alexandria database"}, "values": {"filled_shells": {"Ti 3d": {"electrons_per_atom": 2.9, "centre_eV": -2.3, "lower_mark_eV": -4.4, "upper_mark_eV": -0.5}, "Co 3d": {"electrons_per_atom": 8.0, "centre_eV": -1.65, "lower_mark_eV": -3.4, "upper_mark_eV": -0.7}, "Ir 5d": {"electrons_per_atom": 8.3, "centre_eV": -3.05, "lower_mark_eV": -4.3, "upper_mark_eV": -1.4}}, "states_at_the_fermi_level_per_eV_per_atom": 0.32, "mean_states_per_eV_per_atom_in_ranges_from_the_fermi_level": {"−1.5 to 0 eV": 1.06, "−0.3 to 0 eV": 0.32, "0 to 0.3 eV": 0.38, "0 to 1.5 eV": 0.42}, "shares_at_the_fermi_level_percent": {"Ti 3d": 32, "Co 3d": 21, "Ir 5d": 13, "the rest": 34}, "states_at_the_fermi_level_per_eV_per_atom_of_its_element": {"Ti 3d": 0.41, "Co 3d": 0.26, "Ir 5d": 0.16}}, "ground_state": {"method": "r²SCAN", "program": "our DFT code", "energy_above_hull_meV_per_atom": 27, "magnetic_order": "antiferromagnetic"}, "notes_on_the_results": {"notes": ["Within 1.5 eV of the Fermi level the density of states, per eV and atom and averaged over about 0.1 eV, is highest (1.67) at −1.10 eV. It stays above half of that from −2.03 to −0.43 eV, which reaches beyond those 1.5 eV. Within 1.5 eV of the Fermi level it is lowest (0.24) at +0.50 eV.", "The remaining notes are on the crystal's structure and ground state.", "In its magnetic order, a distortion strains the crystal by up to 0.2%, which is averaged out in the structure that is given."]}, "run_times": {"this_property": ["Our DFT code, r²SCAN single point with density of states (16 atoms, 6×6×6 k-mesh, 11×11×11 k-mesh for the density of states, spin-polarised): 2.6 min on 16 vCPUs (AMD EPYC)."]}}